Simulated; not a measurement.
{"formula": "SnF2", "space_group": "P-3m1", "property": "orbital make-up of the electronic states", "method": {"name": "r²SCAN+rVV10, with Löwdin's projections of the states", "program": "our DFT code", "known_error": "In our tests on 61 crystals, our DFT code and VASP agreed within 0.05 eV on a centre and 1 point on a share nine times in ten, but another choice of orbitals often changes a share by 10 to 60% of itself, and typically moves a centre by 0.1 eV, or by 0.3 for an early metal's d and 0.7 for a metal's p."}, "notes": ["Our DFT code projects the states on free atoms' orbitals, made orthogonal by Löwdin's method, and our own script averages over energy, so counts and shares are approximate.", "A shell's centre is the mean energy of the middle 80% of its filled states, over all its element's atoms, and its marks are the means around their 10% and 90% points. Its count includes its share of the bonds, so a formally empty shell has one too.", "What a shell has below the lowest energy that is counted, as in the 2s bands of N, O and F, is left out, so its count can be short.", "Energies are from the valence-band top, and states are counted down to −12 eV, or −17 for Sn 5s. A shell may have gaps between its marks, so its centre is a mean and needn't be a level. Weight in a distant band can pull a mark far out, and the centre too.", "The shares of the highest filled and the lowest empty state are means over any states that are degenerate with them. Those within 0.3 eV can differ, since a flatter band nearby can outweigh that state.", "The rest of the states lies in shells that aren't named, such as most elements' outer s, or in no orbital, as between the atoms.", "These states are calculated without spin–orbit coupling, which would split Sn 5p.", "The remaining notes are on the crystal's structure and ground state.", "The gap of a halide in r²SCAN+rVV10 is typically 25 to 35% too narrow, by our tests."], "structure": {"cell": {"a": 6.397, "c": 4.449}, "sites": [["Sn", "1a", 0, 0, 0], ["Sn", "2d", "1/3", "2/3", 0.4375], ["F", "6i", 0.1864, 0.8136, 0.7298]], "relaxed_in": "r²SCAN+rVV10", "starting_structure": "a calculated one from the Alexandria database"}, "values": {"filled_shells": {"Sn 5s": {"electrons_per_atom": 1.7, "centre_eV": -3.45, "lower_mark_eV": -7.7, "upper_mark_eV": -0.4}, "Sn 5p": {"electrons_per_atom": 0.8, "centre_eV": -3.89, "lower_mark_eV": -6.1, "upper_mark_eV": -0.7}, "F 2p": {"electrons_per_atom": 5.6, "centre_eV": -4.13, "lower_mark_eV": -6.2, "upper_mark_eV": -2.8}}, "shares_within_0.3_eV_of_the_valence_band_top_percent": {"Sn 5s": 47, "F 2p": 33, "Sn 5p": 18, "the rest": 3}, "shares_within_0.3_eV_of_the_conduction_band_bottom_percent": {"Sn 5p": 78, "F 2p": 11, "Sn 5s": 1, "the rest": 10}, "shares_of_the_highest_filled_state_percent": {"Sn 5s": 54, "F 2p": 27, "Sn 5p": 16, "the rest": 2}, "shares_of_the_lowest_empty_state_percent": {"Sn 5p": 79, "F 2p": 10, "the rest": 11}}, "ground_state": {"method": "r²SCAN+rVV10", "program": "our DFT code", "energy_above_hull_meV_per_atom": 111, "magnetic_order": "none"}, "notes_on_the_results": {"notes": ["The remaining notes are on the crystal's structure and ground state.", "The crystal lies 111 meV per atom above another structure of this formula, one from our own calculations in space group Pbcn.", "Another structure of this formula, a measured one (COD 1523455) in space group C2/c, lies 106 meV per atom below the crystal."]}, "run_times": {"this_property": ["Our DFT code, r²SCAN+rVV10 single point with density of states (9 atoms, 150 k-points, 1,300-point k-mesh for the density of states): 12 s on 16 vCPUs (Intel Xeon)."]}}